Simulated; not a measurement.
{"property": "migration barrier, by several methods", "host": "ZnS", "host_structure": "zinc-blende", "defect": "interstitial Co", "charge": 1, "unpaired_electrons": 2, "definition": "The highest point of the lowest path that was found on which the guest can travel without end in at least one direction, counted from the defect's lowest form (a form is a relaxed local minimum), at a fixed charge and spin. As for diffusion in equilibrium, the path needn't pass through that form, though a guest that starts there has to get out of it first. The guest may take a host atom's site while that atom stays beside it (within 3.3 Å for the lowest form, unless the path has a lower one, and about 4.7 Å on the way, or 0.3 Å more in the larger cell). It leaves out the energy to form the defect, and any trapping at others. That path is r²SCAN's, for travel in all three dimensions. A rough first look in r²SCAN tried the charges +3, +2, +1 and 0, and set aside +3, for which it had no lowest form that held its carriers. This one was taken as the lowest of the rest over part of the gap. It needn't be the stable one at a given Fermi level.", "in_every_method": "The structures are r²SCAN's, in fixed supercells on the host's r²SCAN lattice, and the other methods' values are at those. A method shares the doubts of those that it builds on. There is no zero-point, thermal or spin–orbit term, and the two functionals have no added dispersion term. The number of unpaired electrons is held. A charged cell has a uniform background, and no correction, which would nearly cancel in a barrier.", "check_against_measurements": "Only the two functionals were set against measurements of anything like this defect. The search can miss a lower form or path, which no later method would mend, and a measured barrier can include trapping or be along a harder direction.", "methods": [{"method": "r²SCAN", "program": "dft", "how": "Plane-wave PAW DFT, on the host's r²SCAN lattice, with the supercell fixed and all atoms free. Forms were relaxed from many starts and joined by climbing-image elastic bands, in r²SCAN at 420 eV, in 64 sites with 2×2×2 k-points. The search then went on from its low forms and hops in 216 sites with one mean-value k-point. In all it took 61 relaxations and 27 bands in r²SCAN. r²SCAN's barrier is from single points on the deciding structures, at 520 eV with 2×2×2 k-points. Those runs were made earlier, and aren't among the times below.", "known_error": "It missed 10 loosely measured barriers of interstitials, most in nitrides, by 0.43 eV on average (at worst 1.15 too low).", "barrier_eV": 0.59}, {"method": "HSE06", "program": "dft", "how": "r²SCAN's value, plus the change from r²SCAN to HSE06 in self-consistent single points, in 64 sites at 520 eV with 2×2×2 k-points.", "known_error": "With its own structures it did about as well as r²SCAN on those.", "barrier_eV": 0.66}, {"method": "RPA+ on r²SCAN's orbitals", "program": "dft", "how": "r²SCAN's value, plus the change from r²SCAN to exact exchange with random-phase correlation and a local short-range correction, evaluated once on r²SCAN's orbitals. That is for the whole cell of 64 sites at 500 eV, without the cores' correlation, at the one k-point (½, ½, 0).", "known_error": "It wasn't checked on this sort of defect, and was no nearer than r²SCAN to other guests' measured barriers. Another k-point moved its change by up to 0.24 eV in a test with a small gap, and by 0.03 or less in four others.", "barrier_eV": 0.66, "each_run_with_its_scf": ["24.0 minutes on 32 vCPUs, with 24 GiB", "21.3 minutes on 32 vCPUs, with 24 GiB"]}, {"method": "RPA+ on HSE06's orbitals", "program": "dft", "how": "HSE06's value, plus the change from HSE06 to exact exchange with random-phase correlation and a local short-range correction, evaluated once on HSE06's orbitals. That is for the whole cell of 64 sites at 500 eV, without the cores' correlation, at the one k-point (½, ½, 0).", "known_error": "It wasn't checked on this sort of defect, and was no nearer than r²SCAN to other guests' measured barriers. Other k-points moved its change by up to 0.05 eV in five hops in Si and Ge.", "barrier_eV": 0.69, "each_run_with_its_scf": ["30.0 minutes on 32 vCPUs, with 34 GiB", "34.1 minutes on 32 vCPUs, with 34 GiB"]}, {"method": "CCSD(T) embedded in RPA+", "program": "dft", "how": "The value in RPA+ on HSE06's orbitals, plus the change when coupled cluster with singles, doubles and perturbative triples replaces it for a region around the defect, in the same cell and at the same k-point. It keeps about 8 to 11 virtual natural orbitals for each occupied one, with an MP2 correction for more. The rest of the crystal stays in RPA+.", "known_error": "It wasn't checked on this sort of defect, and was no nearer than r²SCAN to other guests' measured barriers. A larger region or more virtual orbitals moved it by up to 0.03 eV in five simple closed-shell hops.", "why_null": "It wasn't run, since a region of whole shells, with all the nearest neighbours of the atoms that change, would have over about 33 occupied orbitals, the limit that was set for these machines' memory.", "barrier_eV": null}], "structures": {"about": "r²SCAN's places in the smaller cell, in Å, of the atoms near the change, at the minimum and then at the saddle, where like atoms are paired by nearness. The saddle needn't lie beside the minimum, so the arrows needn't show a single hop, and an atom's periodic image may be nearer to the guest than the place that is shown.", "unit_cell_ang": [[5.389, 0.0, 0.0], [0.0, 5.389, 0.0], [0.0, 0.0, 5.389]], "supercell_ang": [[0.0, -10.778, 0.0], [-10.778, 0.0, 0.0], [0.0, 0.0, -10.778]], "atoms": ["Co 0.00 0.00 0.00 → -0.58 -0.57 -0.44", "S 0.00 -2.64 0.00 → 0.06 -2.73 -0.02", "S -2.66 0.01 0.00 → -2.74 0.06 -0.02", "S 0.00 0.01 -2.65 → 0.00 0.01 -2.63", "Zn -1.45 -1.44 1.46 → -1.44 -1.43 1.60", "Zn 1.46 -1.44 -1.45 → 1.58 -1.44 -1.40", "Zn -1.45 1.46 -1.45 → -1.46 1.59 -1.39", "Zn 1.45 1.46 1.45 → 1.34 1.35 1.31", "S 2.66 0.01 0.00 → 2.73 0.00 0.00", "S 0.00 0.01 2.66 → 0.00 0.01 2.70", "S 0.00 2.67 0.01 → -0.01 2.74 0.00"]}, "run_times": ["r²SCAN single point, in the DFT code, 2 runs (65 atoms): 46 to 95 s each on 16 vCPUs (AMD EPYC).", "HSE06 single point, in the DFT code, 2 runs (65 atoms): 255 to 587 s each on 16 vCPUs (AMD EPYC).", "RPA+ single point on r²SCAN's orbitals, in the DFT code, 2 runs (65 atoms): 1,277 to 1,440 s each on 32 vCPUs (AMD EPYC).", "RPA+ single point on HSE06's orbitals, in the DFT code, 2 runs (65 atoms): 1,801 to 2,051 s each on 32 vCPUs (AMD EPYC)."]}